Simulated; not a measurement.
{"formula": "Rh2P", "space_group": "Fm-3m", "property": "Bader charges", "method": {"name": "r²SCAN, with Bader's analysis of the density", "program": "our DFT code", "known_error": "In our tests on over 100 crystals, our DFT code's and VASP's mean charges of an element differed by 0.01 e in the median, and by about 0.3 e at most, in perchlorates, where our DFT code's match a calculation with all the electrons."}, "notes": ["A Bader charge is not an oxidation state: in a salt it's usually smaller, and in an alloy it also counts how the atoms share the space.", "Our own script averages the atoms' charges, and gives any maximum of the density on a bond between two like atoms of a non-metal or metalloid to those atoms.", "Electrons between the atoms, as in an electride, count as an atom's unless the density has a maximum there."], "structure": {"cell": {"a": 5.507}, "sites": [["Rh", "8c", 0.25, 0.25, 0.25], ["P", "4a", 0, 0, 0]], "relaxed_in": "r²SCAN", "starting_structure": "a measured one from the Crystallography Open Database"}, "values": {"mean_charges_e": {"Rh": -0.04, "P": 0.08}, "mean_basin_volumes_Å3": {"Rh": 15.1, "P": 11.6}}, "ground_state": {"method": "r²SCAN", "program": "our DFT code", "energy_above_hull_meV_per_atom": 0, "magnetic_order": "none"}, "run_times": {"this_property": ["Our DFT code, r²SCAN single point with Bader charges (3 atoms, 17×17×17 k-mesh): 4 s on 4 vCPUs (AMD EPYC)."]}}